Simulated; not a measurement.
{"formula": "Ba2GaMoO6", "space_group": "I4/mmm", "property": "orbital make-up of the electronic states", "method": {"name": "r²SCAN+U (U = 2.7 eV on Mo), with Löwdin's projections of the states", "program": "our DFT code", "known_error": "In our tests on eleven compounds of Cr to Ni, VASP's U, which acts on other orbitals than our DFT code's, gave the d states 1 to 9 points more of the valence edge, in one made the lowest empty state another band's, and moved the d states' centre up by up to 0.4 eV and the anion's p down by up to 0.6 in the five where those were compared, while another choice of orbitals often changes a share by 10 to 60% of itself."}, "notes": ["Our DFT code projects the states on free atoms' orbitals, made orthogonal by Löwdin's method, and our own script averages over energy, so counts and shares are approximate.", "A shell's centre is the mean energy of the middle 80% of its filled states, over all its element's atoms, and its marks are the means around their 10% and 90% points. Its count includes its share of the bonds, so a formally empty shell has one too.", "What a shell has below the lowest energy that is counted, as in the 2s bands of N, O and F, is left out, so its count can be short.", "Energies are from the valence-band top, and states are counted down to −12 eV, or −17 for Ba 5p and Ga 4s. A shell may have gaps between its marks, so its centre is a mean and needn't be a level. Weight in a distant band can pull a mark far out, and the centre too.", "The U lowers the filled states of the shell that it acts on and raises the empty ones, so these figures depend on its size.", "The shares of the highest filled and the lowest empty state are means over any states that are degenerate with them. Those within 0.3 eV can differ, since a flatter band nearby can outweigh that state.", "The rest of the states lies in shells that aren't named, such as most elements' outer s, or in no orbital, as between the atoms. Most metals' empty p shells aren't projected on, so their neighbours' counts and shares take in part of that weight.", "The empty d shell of Ba is projected on for the shares, and not for the counts.", "The d shell of Ba is wide enough to take in part of the neighbours' states, so its weight in the filled states can be too high.", "These states are calculated without spin–orbit coupling, which would split Ba 5p.", "The remaining notes are on the crystal's structure and ground state.", "The gap in r²SCAN+U may be too narrow, but a U on Mo or W can also open a gap in a crystal that is really a metal.", "r²SCAN+U can choose the wrong magnetic order, or give one to a crystal that really has none.", "A U can give moments to a compound with one d electron that really has none, as it does the metal SrVO₃, and VO₂, whose ions really pair."], "caution": "The crystal's structure or ground state is in some doubt; see the notes after the results.", "structure": {"cell": {"a": 5.707, "c": 7.96}, "sites": [["Ba", "4d", 0, 0.5, 0.25], ["Ga", "2a", 0, 0, 0], ["Mo", "2b", 0, 0, 0.5], ["O", "4e", 0, 0, 0.2602], ["O", "8h", 0.248, 0.248, 0]], "relaxed_in": "r²SCAN+U (U = 2.7 eV on Mo)", "starting_structure": "a calculated one from the Alexandria database"}, "values": {"filled_shells": {"Ba 5p": {"electrons_per_atom": 5.9, "centre_eV": -11.53, "lower_mark_eV": -11.9, "upper_mark_eV": -9.6}, "Ga 4s": {"electrons_per_atom": 0.5, "centre_eV": -7.65, "lower_mark_eV": -8.1, "upper_mark_eV": -5.8}, "Ga 4p": {"electrons_per_atom": 0.8, "centre_eV": -5.39, "lower_mark_eV": -8.2, "upper_mark_eV": -3.1}, "Mo 4d": {"electrons_per_atom": 3.6, "centre_eV": -4.83, "lower_mark_eV": -6.8, "upper_mark_eV": -1.2}, "O 2p": {"electrons_per_atom": 5.1, "centre_eV": -3.46, "lower_mark_eV": -6.3, "upper_mark_eV": -1.9}}, "shares_within_0.3_eV_of_the_valence_band_top_percent": {"O 2p": 50, "Mo 4d": 42, "Ba 5d": 4, "the rest": 3}, "shares_within_0.3_eV_of_the_conduction_band_bottom_percent": {"Mo 4d": 65, "O 2p": 25, "Ba 5d": 5, "the rest": 4}, "shares_of_the_highest_filled_state_percent": {"O 2p": 57, "Mo 4d": 38, "Ba 5d": 1, "Ga 4p": 1, "the rest": 3}, "shares_of_the_lowest_empty_state_percent": {"Mo 4d": 67, "O 2p": 23, "Ba 5d": 6, "the rest": 4}}, "ground_state": {"method": "r²SCAN+U", "program": "our DFT code", "energy_above_hull_meV_per_atom": 42, "magnetic_order": "antiferromagnetic"}, "notes_on_the_results": {"notes": ["The highest energy at which Ba 5p holds most of the states is −11.12 eV, and the next band begins 2.70 eV above that.", "The remaining notes are on the crystal's structure and ground state.", "The electrons with a U may settle in several states, and this is the lowest that a search found in this cell."]}, "run_times": {"this_property": ["Our DFT code, r²SCAN+U single point with density of states, 2 runs (20 atoms, 75 k-points, 700-point k-mesh for the density of states, spin-polarised): 59 to 63 s each on 16 vCPUs (AMD EPYC).", "Of these, the runs added for the analysis of the shells (methods run: r²SCAN+U) used 16 vCPU-minutes.", "Of these, the runs added for the analysis of the band edges (methods run: r²SCAN+U) used 17 vCPU-minutes.", "A calculation may also rest on runs that weren't added for it."]}}